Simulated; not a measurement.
{"material": "amorphous Al₅₀Si₅₀ oxynitride with 19% N", "nominal_atomic_percent": {"Al": 19.24, "N": 11.69, "O": 49.82, "Si": 19.24}, "how_its_cells_were_made": "The learned potential PET-MAD-S 1.6 cooled 6 melts of about 103 atoms (starting temperature 3900 to 4300 K) at 85 to 94 K/ps, with its pressure corrected to DFT's, to 45% of their starting temperature, and then to 300 K in a few ps. VASP, in r²SCAN+rVV10 without spin, then relaxed each glass's atoms and volume at 0 K. Springs kept the hot anions from pairing. So fast a quench leaves more disorder than a real glass has, and the composition may really crystallise or unmix.", "cells": 6, "density": {"method": "The volume that VASP's r²SCAN+rVV10 gave after the learned potential's quench.", "known_error": "It was 4% from the measured density (root mean square) in 45 oxide glasses and dense films.", "g_per_cm3": 2.85}, "thermal_conductivity": {"method": "Calculated by the harmonic theory of Allen and Feldman, in r²SCAN+rVV10 without spin, by our plane-wave PAW DFT code. That relaxed each cell's atoms again at its volume, to 0.003 eV/Å, and found its force constants by perturbation theory, at 500 eV and Γ. They were interpolated to 4×4×4 wavevectors, with the long-ranged forces of the Born charges. A mode's diffusivity sums its couplings to the others by the heat flux, and we gave that sum's delta function a Gaussian's standard deviation of 1.5 to 1.6 meV, which is four spacings of the lower half of the modes. The modes have Bose–Einstein statistics, and the structure is frozen at every temperature. Anharmonicity, the long free paths of sound waves, any electrons' heat and a film's interfaces are left out.", "known_error": "It usually reads low, and it failed its check on films. For about 55 bulk oxide glasses at room temperature, it gave a median 0.8 of the measured value, and 0.65 to 1.1 for eight in ten. About a quarter of those were measured as diffusivities, which we multiplied by our own heat capacities. For 19 oxide and nitride films the median was 0.8 too, but that range was 0.5 to 1.6, and it predicted the changes between one laboratory's films no better than assuming none. In–Zn and In–Ga–Zn oxides read 0.45 to 0.75, and no oxide of Hf or Zr could be checked. Other temperatures are nearly unchecked, and the cold values can be much lower still, as Si₃N₄'s was at 100 K.", "numerical_tests": "In tests on three to fourteen oxide cells each, other k-points, a higher cutoff or HSE06 moved the value at 300 K by under 2%. Twice the atoms moved Al₂O₃'s by 2%, and SiO₂'s by −1 ± 8%. VASP's force constants, with our own sum, agreed within 3% in two cells.", "cautions": ["Some of these results are doubtful; see the notes after them."], "at_300_k_w_per_m_k": 1.15, "its_standard_error_over_the_cells": 0.03, "by_cell_at_300_k_w_per_m_k": {"1": 1.22, "2": 1.25, "3": 1.09, "4": 1.14, "5": 1.11, "6": 1.1}, "thermal_diffusivity_at_300_k_mm2_per_s": 0.538, "by_temperature_w_per_m_k": {"100 K": 0.472, "150 K": 0.72, "200 K": 0.907, "250 K": 1.05, "300 K": 1.15, "400 K": 1.29, "500 K": 1.37, "600 K": 1.43}, "notes_on_the_results": {"cautions": ["In cell 6, halving or doubling the Gaussian changes the value at 100 K by 10%."]}}, "minimum_thermal_conductivity": {"method": "Cahill and Pohl's formula, for comparison, with the speeds of sound from Voigt's averages of VASP's r²SCAN+rVV10 elastic constants. For those a learned potential proposed how the ions follow a strain.", "known_error": "For about 75 oxides and nitrides, the value at 300 K was a median 1.0 times the measured one, and 0.7 to 1.6 for eight in ten. Such cells' Young's moduli average about a fifth under the measured ones, so the speeds are probably a tenth low.", "longitudinal_and_transverse_speeds_km_per_s": [7.43, 4.24], "at_300_k_w_per_m_k": 1.3, "at_high_temperature_w_per_m_k": 1.7}, "thermodynamics": {"method": "Our harmonic sums over the same r²SCAN+rVV10 modes of our DFT code, at constant volume.", "known_error": "They weren't checked against measurements. They leave out anharmonicity, expansion, the glass transition and the configurational entropy.", "heat_capacity_j_per_g_k": {"100 K": 0.225, "150 K": 0.388, "200 K": 0.531, "250 K": 0.652, "300 K": 0.751, "400 K": 0.895, "500 K": 0.989, "600 K": 1.05}, "vibrational_entropy_at_300_k_j_per_k_and_mole_of_atoms": 12.8, "zero_point_energy_mev_per_atom": 99.5}, "vibrations": {"method": "Our sums over the same harmonic r²SCAN+rVV10 modes and Allen–Feldman diffusivities of our DFT code, with the cells pooled. A participation ratio is 1 where all atoms share a mode's energy equally.", "known_error": "They weren't checked against measurements. In four cells of various glasses, VASP's wavenumbers agreed within about 5 cm⁻¹ (root mean square). So small a cell describes the lowest band poorly, and overstates a localised mode's participation ratio.", "columns": ["per cent of the modes", "their mean diffusivity in mm²/s", "per cent of the conductivity at 300 K", "their mean participation ratio at Γ", "per cent of the infrared intensity at Γ, by the Born charges of every cell"], "by_wavenumber_per_cm": {"0 to 100": [2.7, 1.267, 10.4, 0.35, 0.2], "100 to 200": [10.6, 0.741, 22.9, 0.48, 1.2], "200 to 300": [13.5, 0.615, 22.5, 0.47, 3.0], "300 to 400": [14.0, 0.523, 17.8, 0.48, 6.2], "400 to 500": [11.3, 0.446, 10.7, 0.47, 9.0], "500 to 600": [9.4, 0.372, 6.2, 0.39, 8.4], "600 to 700": [8.9, 0.334, 4.3, 0.35, 11.6], "700 to 800": [7.8, 0.263, 2.4, 0.29, 13.2], "800 to 900": [6.2, 0.207, 1.1, 0.19, 12.7], "900 to 1000": [5.7, 0.171, 0.7, 0.12, 12.3], "1000 to 1100": [5.7, 0.213, 0.6, 0.14, 13.5], "1100 to 1200": [3.8, 0.234, 0.3, 0.09, 7.9], "1200 to 1300": [0.5, 0.131, 0.0, 0.04, 0.9]}}, "dielectric_response": {"method": "Perturbation theory in r²SCAN+rVV10 by our DFT code, on a shifted 2×2×2 mesh, with the ions' part from the harmonic modes at Γ. One soft mode can dominate that part in a cell, so these are medians over every cell.", "known_error": "These weren't themselves checked against measurements. In 356 oxide cells both constants were a median 2% above those of a method in VASP, whose static constant erred by about 25% against measured oxides. That one was 1.6 to 1.8 times too high for five of nine films with much La or Zr, and only 0.4 to 0.6 of the four highest measured constants, those of Nb₂O₅, SrTa₂O₆, LaLuO₃ and a bismuth borate.", "electronic_dielectric_constant": 2.83, "static_dielectric_constant": 6.98, "mean_born_charges_e": {"Al": 2.79, "N": -2.1, "O": -1.8, "Si": 3.17}}, "run_times": ["r²SCAN+rVV10 relaxation, perturbation theory with a field and Allen–Feldman sums in our DFT code, 6 runs (99 to 104 atoms): 346 to 490 s each on 16 vCPUs (AMD EPYC)."]}